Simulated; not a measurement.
{"formula": "Na3PaPu2N6", "space_group": "C2/m", "property": "magnetic ordering temperature, exchange couplings and magnons", "method": {"name": "r²SCAN fit to collinear orders' energies, with a classical Monte Carlo", "program": "The DFT code and UppASD 6.0.2", "known_error": "Our tests had too few crystals with such spins to give its error."}, "notes": ["These values belong to the calculated collinear order, which may well not be the real one, and another order would have others.", "The couplings are from the energies of collinear orders, with the relaxed crystal held. 19 runs were made, in cells of up to 24 atoms. The k-meshes have 54 to 120 points.", "The Curie–Weiss temperature is much rougher than an ordering temperature, and can have the wrong sign where couplings compete.", "With the same couplings, quantum spins S would have mean-field and Curie–Weiss temperatures (S + 1)/S times as large as these classical ones.", "The remaining notes are on the crystal's structure and ground state.", "Few compounds of Pa have been made, so a missing competing phase is likelier than usual.", "A partly filled 5f shell has several states in r²SCAN, and a calculation can end in one that is up to 0.1 eV per atom above the lowest, with another gap and another ranking of the magnetic orders.", "r²SCAN puts the filled 5f levels of plutonium too high and the empty ones too low, so the real gap may be much wider than r²SCAN's.", "With spin–orbit coupling a gap in r²SCAN is usually too narrow, so it needn't be nearer the real one than the gap without.", "r²SCAN can choose the wrong magnetic order, or give one to a crystal that really has none."], "caution": "Some of these results are doubtful; see the notes after them.", "values": {"neel_temperature_K": null}, "structure": {"cell": {"a": 15.289, "b": 3.485, "c": 6.893, "beta": 101.91}, "sites": [["Na", "2a", 0, 0, 0], ["Na", "4i", 0.3315, 0, 0.6672], ["Pa", "2c", 0, 0, 0.5], ["Pu", "4i", 0.3322, 0, 0.1646], ["N", "4i", 0.1551, 0, 0.6252], ["N", "4i", 0.1806, 0, 0.0447], ["N", "4i", 0.4856, 0, 0.2847]], "relaxed_in": "r²SCAN", "starting_structure": "a calculated one from the Alexandria database"}, "ground_state": {"method": "r²SCAN", "program": "dft", "energy_above_hull_meV_per_atom": 12, "magnetic_order": "antiferromagnetic", "kind_of_order_is_decided_in_this_method": false}, "notes_on_the_results": {"notes": ["Because of the f moments of Pu, none of the figures below is given as a value.", "They are fitted to E = −Σ J e·e over pairs of unit vectors, so a positive J favours parallel spins. There are 7 couplings, out to 7.0 Å, which take in those of longer bonds. Of the couplings, 5 are too small to tell from none, and taken as none. The fit has no separate term for 2 bonds within that reach, the shortest at 6.04 Å, so their couplings are either missing or taken in by others. The model lacks a coupling between spins two steps apart along a row of neighbours, at 7.0 Å, which no order in a merely doubled cell can show. The fit misses the energies by 1.1 meV per spin, where those energies span 130 meV per spin. The spins are Pu 3.0 μB, by the orders' net moments. Spin–orbit coupling is left out, and the functional describes the f moments of Pu badly, so what follows may be far from the truth.", "The chief couplings in meV, each with the first atom's number of such neighbours: Pu–Pu +48.8 (2 at 3.49 Å), +29.4 (2 at 3.49 Å).", "All of one atom's couplings add up to: Pu +156 meV.", "In the model this order is stable against every small turn, so no spiral, canting or other order lies lower. But the coupling that the model lacks, two steps along a row, can turn such an order into a spiral, and usually lowers the ordering temperature. So a spiral isn't ruled out for the crystal.", "In a classical Monte Carlo (UppASD) it orders at 24 K, against 605 K in mean field. Its couplings of over a twentieth of the strongest join the spins only into chains. The Monte Carlo's figure then rests on what little holds the order together, and on the shape of the sample that was simulated, so it isn't given as a value. Whether and where the real crystal orders would also depend on quantum fluctuations and on the anisotropy, which is left out. The Curie–Weiss temperature is +605 K for these classical spins.", "Magnons, by UppASD's linear spin-wave theory without anisotropy: their band is 172 meV wide, and a softer mode lies below the long waves, so no speed is given for them.", "The remaining notes are on the crystal's structure and ground state.", "The ground state's moments on plutonium are the spins alone, without the orbital moments that spin–orbit coupling brings. The real moments on plutonium, and their order, may be quite different, or they may vanish.", "The magnetic order is undecided, since the lowest states are too close to rank with confidence."]}, "run_times": {"this_property": ["r²SCAN single point, 17 runs (24 atoms, spin-polarised): from 41 s to 14 min (both of those: 60 k-points) on 16 vCPUs (Intel Xeon), summing to 68 min.", "r²SCAN single point, 2 runs (12 atoms, 120 k-points, spin-polarised): 2.5 to 5.0 min each on 4 vCPUs (Intel Xeon).", "UppASD, classical Heisenberg Monte Carlo temperature scan with the model's ground state and spin waves (4 spins and 8 couplings per cell, supercells of some thousands of spins): 15 s on 16 vCPUs (AMD EPYC).", "Together these used 19 vCPU-hours."]}}